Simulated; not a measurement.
{"formula": "Fr2EuF4", "space_group": "I4/mmm", "property": "electric field gradients and quadrupole couplings", "method": {"name": "r²SCAN", "program": "dft", "known_error": "In our tests on 74 crystals, none a known magnet or with a U, 83 quadrupole couplings lay typically 10% from the measured ones, but small ones can be far off, and in four salts with nearly degenerate d orbitals Fe's Mössbauer splittings were mostly 1.6 to 3 times too large."}, "notes": ["The gradients are for atoms at rest. Vzz is the tensor's principal value of largest size. A coupling is the size of eQVzz/h, for the isotope's tabulated quadrupole moment Q (Stone, IAEA, INDC(NDS)-0833, 2021). A site's number counts its element's sites in the structure's order.", "Spin–orbit coupling is left out, which can move the gradients at and beside Eu. In our tests it moved some heavy elements' by next to nothing, and Bi's in Bi₂Se₃ by over half.", "We haven't compared a gradient at Eu with measurement, so the known error doesn't cover it.", "We haven't compared a gradient at Fr with measurement, so the known error doesn't cover it.", "The gradients are those of the magnetic state, whose order, uneven filling of the orbitals or slight distortion can give a site a gradient or an asymmetry that the structure's symmetry forbids. Where it makes a site's atoms differ, the largest is given. An NQR line leaves out the hyperfine field of that order, which would split it.", "The remaining notes are on the crystal's structure and ground state.", "Nearly all the compounds of Fr from which the hull is built are copies of like elements' compounds, so a missing competing phase is likelier than usual.", "r²SCAN can make the volume of a compound of divalent Eu 5% too small.", "r²SCAN can choose the wrong magnetic order in a metal."], "caution": "Some of these results are doubtful; see the notes after them.", "structure": {"cell": {"a": 4.767, "c": 15.355}, "sites": [["Fr", "4e", 0, 0, 0.35], ["Eu", "2a", 0, 0, 0], ["F", "4c", 0, 0.5, 0], ["F", "4e", 0, 0, 0.1559]], "relaxed_in": "r²SCAN", "starting_structure": "a guess, made by putting other elements into another crystal's structure, with its cell estimated from like compounds, by learned potentials and a fit to DFT's volumes"}, "values": {"sites": {"Fr": {"Vzz_1e21_V_per_m2": -9.77, "asymmetry": 0.0}, "Eu": {"Vzz_1e21_V_per_m2": -2.55, "asymmetry": 0.0, "Vzz_axis": "along c (towards a neighbouring F)", "isotope": "151Eu", "quadrupole_coupling_size_MHz": 55.6, "highest_NQR_line_MHz": 16.7}, "F1": {"Vzz_1e21_V_per_m2": -0.24, "asymmetry": 0.72}, "F2": {"Vzz_1e21_V_per_m2": -0.54, "asymmetry": 0.0}}}, "ground_state": {"method": "r²SCAN", "program": "dft", "energy_above_hull_meV_per_atom": 2, "magnetic_order": "ferromagnetic", "kind_of_order_is_decided_in_this_method": false}, "notes_on_the_results": {"notes": ["At Fr, F1 and F2, a coarser mesh of k-points may change the gradient by up to a quarter, or by 0.04 × 10²¹ V/m² where it is small.", "The remaining notes are on the crystal's structure and ground state.", "The magnetic order is undecided, since the lowest states are too close to rank with confidence.", "r²SCAN puts europium's filled 4f states too high, which often closes a gap, and then makes its magnetic order unreliable. In that functional the crystal's electrons nearly fill whole bands, so the real one may well be a semiconductor.", "Spin–orbit coupling takes the ground state's density of states at the Fermi level from 0.40 to 0.00 per eV per atom."]}, "run_times": {"this_property": ["r²SCAN single point with electric field gradients, 2 runs (7 atoms, spin-polarised): 48 s (1,125 k-points) and 87 s (2,304 k-points) on 16 vCPUs (Intel Xeon)."]}}